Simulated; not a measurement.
{"formula": "RbCm(SO4)2", "space_group": "P2/c", "property": "band gap", "method": {"name": "HSE06, without phonons or spin–orbit coupling, but for the values that name the coupling", "program": "dft", "known_error": "We have no test on such magnets, and in our tests on four magnetic dioxides of actinides HSE06 missed the measured gap by 0.3 eV on average."}, "notes": ["That is with the moments along c, and is only an estimate, since a magnet's band edges may be other states in the two methods.", "Coordinates of k are in the reciprocal axes of the conventional cell.", "The remaining notes are on the crystal's structure and ground state.", "Nearly all the compounds of Cm from which the hull is built are copies of like elements' compounds, so a missing competing phase is likelier than usual.", "r²SCAN can choose the wrong magnetic order, or give one to a crystal that really has none."], "values": {"band_gap_eV": 7.01, "gap_type": "indirect, but nearly direct", "valence_top_at": "zone-boundary point k = (0, 0.5, 0.5)", "conduction_bottom_at": "zone-boundary point k = (0.5, 0.5, 0)", "least_direct_gap_eV": 7.03, "least_direct_gap_at": "zone-boundary point k = (0.5, 0.5, −0.5)", "band_gap_with_spin_orbit_eV": 6.27}, "structure": {"cell": {"a": 8.872, "b": 5.264, "c": 7.871, "beta": 95.44}, "sites": [["Rb", "2e", 0, 0.195, 0.25], ["Cm", "2f", 0.5, 0.1143, 0.25], ["S", "4g", 0.2776, 0.3131, 0.8426], ["O", "4g", 0.139, 0.3033, 0.9251], ["O", "4g", 0.2715, 0.1476, 0.689], ["O", "4g", 0.3145, 0.4227, 0.297], ["O", "4g", 0.4123, 0.2086, 0.9549]], "relaxed_in": "r²SCAN", "starting_structure": "a guess, made by putting other elements into another crystal's structure, with its cell estimated from like compounds, by learned potentials and a fit to DFT's volumes"}, "ground_state": {"method": "r²SCAN", "program": "dft", "energy_above_hull_meV_per_atom": 0, "band_gap_eV": 4.59, "band_gap_with_spin_orbit_eV": 3.85, "magnetic_order": "antiferromagnetic"}, "notes_on_the_results": {"notes": ["The gap with spin–orbit coupling is HSE06's, less the 0.74 eV that the coupling takes from the gap in r²SCAN on this structure."]}, "run_times": {"this_property": ["HSE06 single point with band energies (24 atoms, 18 k-points, bands at 8 k-points, spin-polarised): 6.2 min on 16 vCPUs (Intel Xeon)."]}}